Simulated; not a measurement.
{"formula": "YCo4B", "space_group": "P6/mmm", "property": "magnetocrystalline anisotropy and orbital moments", "method": {"name": "r²SCAN with spin–orbit coupling, in the projected form, by second variation, summed by tetrahedra, without the spins' canting", "program": "dft", "known_error": "On 20 ferromagnetic metals in our tests, given their measured structures and orders, it had the measured easy direction for 16 and the anisotropy constant within a factor of two for 10, but another order can reverse its sign. r²SCAN has no unique form for spins that can tilt. On 60 random magnets with small cells, in the DFT code but with smearing, older PAW data and coarser k-meshes, the spin–orbit part in its multicollinear form, which we trust less, differed from the projected form's by a median of 21%, and had the other sign for 6."}, "notes": ["These values belong to the calculated collinear order, which may well not be the real one, and another order would have others.", "The anisotropy field is 2K/M, the magnetic hardness is √(K/μ₀M²), and the bound on the energy product is for a coercivity as large as that field.", "The anisotropy is for 0 K, and includes the dipolar energy. We haven't tested the orbital moments against measurements.", "An element's sites are numbered as they come in the structure.", "The remaining notes are on the crystal's structure and ground state.", "r²SCAN puts the magnetic metals Cr, Fe and Co too low in energy beside many of their compounds, so one that has been made can seem unstable, most of all where that element is among its competing phases.", "r²SCAN can give a metal moments that are too large, or that the real one lacks, and can choose the wrong order."], "caution": "The crystal's structure or ground state is in some doubt; see the notes after the results.", "values": {"anisotropy_constant_MJ_per_m3": 0.38, "anisotropy_energy_meV_per_magnetic_atom": 0.043, "easy_axis": "[120]", "hard_axis": "c", "direction_is_clear_of_the_k_point_error": true, "anisotropy_field_T": 1.3, "magnetic_hardness_parameter": 0.95, "bound_on_the_energy_product_kJ_per_m3": 103, "spin_magnetisation_T": 0.72, "orbital_moments_μB": {"spins along [120]": {"Y1": -0.013, "Y2": -0.012, "Co1": 0.087, "Co2": 0.057}, "spins along a": {"Y1": -0.01, "Y2": -0.012, "Co1": 0.081, "Co2": 0.054}}}, "measured": ["Measured on YCo4B (phase not stated): magnetic anisotropy constant -0.4 MJ/m³ (4 K).", "Measured on YCo4B (phase not stated): magnetic anisotropy constant -0.4 MJ/m³ (4 K, K1).", "Measured: saturation moment per atom 0.442 μB (CeCo4B type, 4.2 K)."], "structure": {"cell": {"a": 5.023, "c": 6.759}, "sites": [["Y", "1a", 0, 0, 0], ["Y", "1b", 0, 0, 0.5], ["Co", "2c", "1/3", "2/3", 0], ["Co", "6i", 0.5, 0, 0.2859], ["B", "2d", "1/3", "2/3", 0.5]], "relaxed_in": "r²SCAN", "starting_structure": "a measured one from the Crystallography Open Database"}, "ground_state": {"method": "r²SCAN", "program": "dft", "energy_above_hull_meV_per_atom": 57, "magnetic_order": "ferromagnetic", "kind_of_order_is_decided_in_this_method": false}, "notes_on_the_results": {"notes": ["Spin–orbit coupling is added to the collinear state by second variation. In r²SCAN the spin moments within atomic spheres are Y1 −0.19; Y2 −0.20; Co1 1.93; Co2 1.35 and 1.09; B −0.07 μB.", "The easiest direction is [120]. Spins along a cost 0.043 meV per magnetic atom more, and along c, the hardest, 0.161. The barrier between the first two is K = 0.376 MJ/m³, to within about 0.023 from the k-points and how they are summed. The order has less symmetry than the crystal, and these directions are for one of its domains.", "In meV per magnetic atom, the energy along a less that along [120] is made of +0.0369 from spin–orbit coupling in second variation with smearing, +0.0042 from removing the smearing and +0.0022 from the dipolar fields between the atoms (without a sample's shape). Half the change in each element's spin–orbit energy is Y −0.0015, Co +0.0374, B +0.0000. That splits what two elements cause together equally between them, and would add up to the first part if second order were exact.", "Orbital moments are means over a site's atoms, projected on orthogonalised (Löwdin) atomic orbitals, in second variation, and positive where parallel to the atom's spin.", "The dipolar part is summed over the spin density of the run without spin–orbit coupling. It leaves out each atom's field on itself, taking an atom to be all the points that lie nearest to it.", "In its projected form, r²SCAN sees the spin density only along the direction that is being tested, so a tilt of the spins away from that direction has no exchange field. Symmetry lets the spins cant when they lie along some of these directions. The projected form leaves out the energy of that canting, which can exceed the whole anisotropy, and reverse its sign.", "The finest k-mesh has 2,880 points. The directions' energies are summed on it by tetrahedra, which have no smearing but converge more slowly with the k-mesh. The density, the spin and orbital moments and the elements' shares have a Gaussian smearing of 0.1 eV. The PAW data and the cutoff, of 561 eV, are the defaults of the DFT code.", "The remaining notes are on the crystal's structure and ground state.", "The magnetic order is undecided, since no other order was obtained on this structure.", "A distortion to a lower symmetry strains the crystal by up to 1.4% and shifts atoms by up to 0.03 Å, which is averaged out in the structure that is given."]}, "run_times": {"this_property": ["r²SCAN single point (12 atoms, 360 k-points, spin-polarised): 63 s on 8 vCPUs (Intel Xeon).", "NumPy and SciPy, dipolar sum over the spin density: 5 s on 8 vCPUs (Intel Xeon).", "r²SCAN single point with force-theorem magnetic anisotropy, continued from the converged state (12 atoms, 360 k-points, 2,880-point k-mesh for the non-self-consistent bands, spin-polarised): 7.8 min on 8 vCPUs (Intel Xeon).", "Together these used 71 vCPU-minutes."]}}